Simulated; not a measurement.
{"material": "amorphous SiO₂/largely crystalline HfO₂ with an oxide layer of Mg, at 3.6×10¹⁴ cations/cm²", "family": "thinner and thicker dipole layers between amorphous silica and largely crystalline hafnia", "design": {"dopant": "Mg", "codopant": null, "share": 50, "cations": 4}, "added_cations_1e14_per_cm2": {"Mg": 3.63}, "method": "Learned potentials made this structure. NEP89 quenched the two films, and PET-MAD relaxed them, and then, with every mass set to 25 u, melted the middle of the stack at 5000 K, held it at 3200 K for 4.5 ps, cooled it to 1400 K in 9 ps and then to 100 K, and relaxed it. r²SCAN at 500 eV (PAW, Γ point, dipole correction) then relaxed it for up to 12 steps, towards 0.12 eV/Å. Atoms tagged 0 stayed where the potentials put them, and those tagged 2 moved as one body. The undoped stacks' and crystalline oxides' values were calculated beforehand in the DFT code, with the same PAW files. A threshold shift is the vacuum step of a blank, which is the same stack with a layer of HfO₂, less this stack's. The blank's layer has as many cations as this one. What HSE06 adds to the blank is taken from a blank with eight. No cell was tested for whether bonds still join the silica to the hafnia.", "check_against_measurements": "At this dose the method failed its check. With La, Al and Y, mean shifts from the blank were 0.165 V off, where predicting no shift gives 0.166, though the three came out in the measured order. From the stack with no layer, which wasn't the check's zero, they were 0.05 V off. The measured values were interpolated or scaled from other doses, and the other elements and quantities are unchecked at this one. Measured with Mg alone, in other stacks: −0.2 V (Ritzenthaler et al., ICICDT 2015) and −0.5 V (Sato et al., VLSI Symposium 2008), both at unknown doses.", "limits": "There is no silicon channel, gate metal or fixed charge, and the layer was put at the interface by hand. The potentials have no explicit long-range electrostatics. PET-MAD's energies favour large dipoles more than r²SCAN's do, so it probably exaggerates differences between layers. The slab's free faces can set its gap. The melt's height is fixed by an assumed volume for each oxide, which the added thickness mostly repeats.", "note": "This is one small glass. Its step scatters from glass to glass by 0.6 to 1.2 V, depending on the layer, so only the mean of many is a prediction. A state's shares are as the DFT code divides it among the atoms, and another division would give other shares.", "zero_of_the_shifts": "The blank only adds HfO₂ to HfO₂, which should shift nothing, yet its vacuum step lies 0.21 ± 0.05 V from that of the stack with no layer, for an unknown cause. So the zero of these shifts is unsure by about that much, and those from the blank were mostly more negative than the measured ones.", "threshold_shift_of_all_cells_V": {"mean": -0.235, "standard_error": 0.078, "cells": 127, "mean_from_the_stack_with_no_layer": -0.021}, "r2SCAN": {"vacuum_step_hafnia_less_silica_eV": -2.66, "slab_gap_eV": 3.183, "highest_filled_state_shares": {"O": 0.94, "Si": 0.04, "Hf": 0.0, "Mg": 0.02}, "lowest_empty_state_shares": {"O": 0.41, "Si": 0.0, "Hf": 0.59, "Mg": 0.0}, "threshold_shift_V": 0.781, "largest_force_left_eV_per_angstrom": 0.072, "dopants": {"Mg": {"effective_coordination_number": 4.17, "oxygen_bond_angstrom": 2.045, "share_of_its_oxygens_on_Si": 0.69, "share_of_its_oxygens_on_Hf": 0.54}}, "Si_O_Si_bridges": 43, "oxygens_on_one_Si": 10, "O_O_bonds": 0}, "structure_from_the_learned_potentials": {"cell_angstrom": [10.5, 10.5, 27.0], "elements": "O Si Si O O Si Si O O Si O O O O O O Si Si O O O O O Si O O O O O Si O O Si Si Si O O O O O Si O Si O O Si O Si O O O O O O Si Si Si O Si O Si O O O O O Si Si Si O O O O O Hf O O O O O Hf O Hf O Hf O O O O Hf O O O O O Hf O Hf Hf O Hf O O Hf Hf O O O O Hf O O Hf O O Hf Hf O Hf Hf O Hf Hf O O O Hf O O O O Hf O Hf O O Hf Hf O O O O O O Mg Mg O O Mg O Mg O", "tags": "10001001011011011111001100001111101001110010110010011001110010110010011122221221212122121122222112222121121211221221121211111121211221122211111111111111", "positions_angstrom": [[2.681, 1.842, 10.39], [0.858, 0.258, 6.433], [0.683, 7.931, 6.086], [0.767, 7.976, 7.716], [7.127, 1.204, 13.198], [5.648, 7.048, 6.34], [1.409, 3.101, 6.498], [3.527, 7.194, 12.347], [6.904, 7.275, 5.288], [2.987, 1.388, 11.968], [10.25, 1.045, 14.351], [8.52, 2.298, 7.961], [4.568, 1.895, 12.213], [5.682, 10.245, 11.614], [2.857, 6.079, 7.805], [2.747, 10.37, 12.545], [3.222, 7.156, 14.015], [6.137, 1.282, 11.942], [0.105, 8.466, 11.933], [2.012, 8.787, 9.862], [10.346, 3.455, 6.24], [1.143, 9.414, 5.552], [1.688, 2.135, 12.736], [9.758, 9.595, 11.18], [4.306, 6.373, 5.684], [8.108, 4.556, 6.739], [7.948, 8.412, 7.372], [8.141, 2.042, 5.488], [8.159, 9.331, 11.506], [7.817, 2.719, 9.434], [6.849, 4.53, 11.253], [8.566, 5.944, 11.98], [4.882, 6.708, 11.567], [8.178, 8.204, 5.752], [6.65, 9.195, 10.913], [1.36, 10.481, 7.956], [1.685, 6.778, 5.558], [3.963, 3.785, 8.803], [6.533, 9.475, 9.352], [10.086, 0.601, 11.825], [8.206, 0.493, 6.041], [6.148, 6.028, 7.488], [7.094, 5.306, 12.632], [6.993, 0.261, 7.136], [8.865, 3.228, 15.667], [0.111, 1.719, 12.912], [1.627, 2.932, 8.086], [8.802, 3.104, 6.564], [9.984, 9.578, 9.581], [5.395, 8.51, 7.069], [6.852, 3.969, 8.99], [9.01, 3.6, 10.226], [4.363, 6.083, 10.173], [9.749, 0.4, 6.556], [2.838, 5.842, 6.211], [2.557, 3.113, 9.392], [8.284, 5.026, 10.568], [5.655, 6.001, 12.853], [6.639, 9.308, 7.805], [1.596, 1.596, 5.865], [9.027, 3.923, 14.169], [2.412, 4.269, 5.926], [6.03, 7.74, 11.158], [6.973, 1.783, 10.494], [9.667, 7.594, 5.562], [8.064, 9.692, 5.047], [3.364, 5.292, 9.166], [0.899, 9.18, 8.807], [7.376, 5.182, 8.057], [8.265, 5.964, 9.222], [9.674, 3.065, 12.962], [2.12, 4.601, 10.038], [4.564, 6.729, 20.142], [4.234, 8.479, 21.953], [3.086, 10.229, 21.527], [7.043, 4.979, 21.907], [0.716, 1.382, 18.179], [9.487, 8.482, 21.95], [7.086, 10.233, 19.947], [0.721, 5.018, 18.296], [0.422, 1.48, 20.421], [0.828, 10.091, 16.197], [5.679, 4.979, 20.428], [8.514, 1.658, 17.857], [3.089, 3.229, 21.525], [1.791, 4.985, 21.903], [0.701, 3.268, 16.412], [7.092, 6.723, 19.945], [8.476, 4.858, 17.944], [7.401, 10.323, 17.809], [4.562, 3.229, 20.134], [4.56, 10.232, 20.142], [9.813, 6.733, 20.137], [1.789, 1.48, 21.893], [9.486, 4.985, 21.953], [2.058, 10.227, 17.791], [3.208, 8.361, 17.6], [8.342, 6.73, 21.53], [5.677, 1.482, 20.432], [9.484, 1.475, 21.949], [8.34, 3.23, 21.535], [5.956, 1.51, 18.304], [1.836, 3.233, 19.941], [2.113, 3.268, 17.794], [4.659, 4.919, 16.362], [7.092, 3.23, 19.949], [5.914, 4.979, 18.233], [9.812, 3.234, 20.145], [5.955, 3.239, 16.286], [10.047, 1.477, 16.413], [9.806, 10.23, 20.132], [7.045, 8.479, 21.899], [9.982, 5.091, 16.552], [1.836, 10.227, 19.94], [1.841, 6.729, 19.94], [7.274, 3.274, 17.826], [7.242, 6.742, 17.794], [4.231, 1.484, 21.953], [4.834, 8.686, 16.465], [3.088, 6.728, 21.528], [0.67, 6.802, 16.349], [4.661, 1.548, 16.696], [1.912, 6.802, 17.894], [4.076, 8.406, 14.619], [3.203, 5.185, 17.716], [3.242, 1.487, 18.137], [0.427, 4.984, 20.426], [8.634, 6.684, 16.339], [1.793, 8.482, 21.897], [8.416, 8.556, 17.931], [5.992, 10.352, 16.322], [8.34, 10.229, 21.529], [7.042, 1.484, 21.908], [9.759, 8.489, 16.343], [5.945, 8.534, 18.27], [4.233, 4.975, 21.948], [0.426, 8.483, 20.422], [5.674, 8.481, 20.429], [0.728, 8.532, 18.321], [3.479, 3.156, 16.237], [5.718, 6.786, 16.363], [9.97, 5.23, 14.44], [7.496, 4.445, 13.908], [3.439, 10.471, 16.11], [10.234, 7.201, 13.424], [8.464, 10.409, 14.022], [9.276, 8.57, 14.444], [8.689, 10.384, 16.164], [2.083, 8.648, 11.717], [3.56, 5.827, 14.86], [2.343, 9.776, 14.506], [1.726, 7.799, 13.927]]}, "structure_after_r2SCAN": {"cell_angstrom": [10.5, 10.5, 27.0], "elements": "O Si Si O O Si Si O O Si O O O O O O Si Si O O O O O Si O O O O O Si O O Si Si Si O O O O O Si O Si O O Si O Si O O O O O O Si Si Si O Si O Si O O O O O Si Si Si O O O O O Hf O O O O O Hf O Hf O Hf O O O O Hf O O O O O Hf O Hf Hf O Hf O O Hf Hf O O O O Hf O O Hf O O Hf Hf O Hf Hf O Hf Hf O O O Hf O O O O Hf O Hf O O Hf Hf O O O O O O Mg Mg O O Mg O Mg O", "tags": "10001001011011011111001100001111101001110010110010011001110010110010011122221221212122121122222112222121121211221221121211111121211221122211111111111111", "positions_angstrom": [[2.745, 1.927, 10.309], [0.858, 0.258, 6.433], [0.683, 7.931, 6.086], [0.767, 7.976, 7.716], [7.148, 1.506, 13.163], [5.648, 7.048, 6.34], [1.409, 3.101, 6.498], [3.618, 7.552, 12.323], [6.904, 7.275, 5.288], [3.04, 1.667, 11.9], [10.329, 1.54, 14.265], [8.52, 2.298, 7.961], [4.62, 2.144, 12.14], [5.702, 10.418, 11.647], [2.857, 6.079, 7.805], [2.768, 10.691, 12.52], [3.342, 7.646, 13.972], [6.164, 1.474, 11.904], [0.15, 8.858, 11.97], [2.005, 8.771, 9.862], [10.346, 3.455, 6.24], [1.143, 9.414, 5.552], [1.748, 2.496, 12.596], [9.77, 9.907, 11.154], [4.306, 6.373, 5.684], [8.108, 4.556, 6.739], [7.948, 8.412, 7.372], [8.141, 2.042, 5.488], [8.181, 9.614, 11.47], [7.85, 2.746, 9.41], [6.89, 4.485, 11.301], [8.506, 6.09, 11.846], [4.896, 6.917, 11.528], [8.178, 8.204, 5.752], [6.673, 9.383, 10.913], [1.36, 10.481, 7.956], [1.685, 6.778, 5.558], [4.002, 3.888, 8.794], [6.508, 9.558, 9.344], [10.078, 0.964, 11.759], [8.206, 0.493, 6.041], [6.148, 6.028, 7.488], [7.089, 5.461, 12.552], [6.993, 0.261, 7.136], [9.054, 3.76, 15.609], [0.16, 2.13, 12.785], [1.627, 2.932, 8.086], [8.802, 3.104, 6.564], [10.014, 9.716, 9.572], [5.395, 8.51, 7.069], [6.852, 3.969, 8.99], [9.038, 3.634, 10.195], [4.344, 6.238, 10.177], [9.749, 0.4, 6.556], [2.838, 5.842, 6.211], [2.593, 3.203, 9.336], [8.283, 5.046, 10.54], [5.623, 6.097, 12.759], [6.639, 9.308, 7.805], [1.596, 1.596, 5.865], [9.168, 4.423, 14.085], [2.412, 4.269, 5.926], [6.105, 7.905, 11.19], [7.009, 1.817, 10.454], [9.667, 7.594, 5.562], [8.064, 9.692, 5.047], [3.383, 5.379, 9.182], [0.899, 9.18, 8.807], [7.376, 5.182, 8.057], [8.258, 5.975, 9.193], [9.78, 3.529, 12.882], [2.142, 4.66, 10.027], [4.754, 7.348, 20.027], [4.423, 9.098, 21.838], [3.275, 10.848, 21.412], [7.232, 5.598, 21.792], [0.905, 1.971, 18.059], [9.676, 9.101, 21.835], [7.275, 10.852, 19.832], [0.901, 5.619, 18.185], [0.611, 2.098, 20.306], [1.032, 10.653, 16.08], [5.868, 5.598, 20.314], [8.699, 2.242, 17.778], [3.278, 3.848, 21.41], [1.98, 5.604, 21.788], [0.893, 3.854, 16.301], [7.281, 7.342, 19.83], [8.662, 5.434, 17.844], [7.566, 10.91, 17.711], [4.751, 3.848, 20.019], [4.749, 10.851, 20.028], [10.002, 7.352, 20.022], [1.979, 2.098, 21.778], [9.676, 5.604, 21.838], [2.25, 10.821, 17.678], [3.391, 8.947, 17.494], [8.531, 7.349, 21.415], [5.866, 2.101, 20.317], [9.674, 2.094, 21.834], [8.529, 3.85, 21.42], [6.136, 2.109, 18.193], [2.026, 3.852, 19.826], [2.298, 3.862, 17.679], [4.851, 5.498, 16.296], [7.281, 3.849, 19.834], [6.1, 5.579, 18.129], [10.002, 3.852, 20.03], [6.138, 3.821, 16.19], [10.213, 2.055, 16.312], [9.995, 10.849, 20.017], [7.234, 9.098, 21.784], [10.158, 5.666, 16.462], [2.026, 10.846, 19.825], [2.03, 7.348, 19.826], [7.468, 3.851, 17.713], [7.415, 7.336, 17.686], [4.42, 2.103, 21.838], [5.011, 9.276, 16.342], [3.278, 7.348, 21.413], [0.849, 7.372, 16.246], [4.84, 2.134, 16.589], [2.106, 7.388, 17.778], [4.197, 8.91, 14.545], [3.39, 5.771, 17.649], [3.433, 2.078, 18.033], [0.616, 5.603, 20.311], [8.824, 7.267, 16.272], [1.982, 9.1, 21.782], [8.582, 9.138, 17.873], [6.179, 10.936, 16.206], [8.529, 10.848, 21.414], [7.232, 2.103, 21.793], [9.944, 9.07, 16.311], [6.111, 9.146, 18.156], [4.422, 5.594, 21.833], [0.615, 9.102, 20.307], [5.864, 9.1, 20.314], [0.911, 9.131, 18.207], [3.662, 3.748, 16.148], [5.904, 7.377, 16.255], [10.082, 5.753, 14.337], [7.598, 4.852, 13.931], [3.626, 11.041, 16.011], [10.392, 7.68, 13.495], [8.57, 10.884, 13.992], [9.432, 9.107, 14.434], [8.879, 10.949, 16.122], [2.117, 8.968, 11.709], [3.671, 6.357, 14.864], [2.448, 10.248, 14.46], [1.851, 8.279, 13.889]]}, "run_times": ["melt and quench of 2 cells with the learned potential PET-MAD, 64 runs (152 atoms): 2,771 to 5,399 s each on 4 vCPUs (AMD EPYC, Intel Xeon).", "r²SCAN relaxation, 128 runs (152 atoms): 72 to 537 s each on 16 vCPUs (AMD EPYC, Intel Xeon).", "HSE06 single point, 4 runs (152 atoms): 340 to 747 s each on 16 vCPUs (AMD EPYC, Intel Xeon)."]}